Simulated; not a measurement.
{"material": "amorphous In₁₅Sb₅Se₈₀", "family": "infrared chalcogenide glasses", "design": {"base": "Se", "second": "Sb", "second_percent": 5, "third": "In", "third_percent": 15, "fourth": null, "fourth_percent": 0}, "nominal_atomic_percent": {"In": 15.0, "Sb": 5.0, "Se": 80.0}, "method": "One cell of this glass, which learned potentials quenched from the melt and DFT then relaxed. One cell's values scatter about the glass's. The melts were cooled under a load, which was chosen to bring six trial glasses near their measured densities. So fast a quench leaves more disorder than a real glass has, and the composition may really crystallise or unmix. VASP then calculated the cells in r²SCAN+rVV10 at one k-point, without spin. A learned potential proposes how the ions follow a strain or a field, and directions in which it slides are pinned. That can leave one cell's modulus a fifth too high. The moduli are Voigt's averages, an upper bound. Neighbours are counted within 0.4 Å of the sum of their covalent radii but not across four-membered rings, and their means are over the atoms. The mean bond length averages each kind of bond's median. The formation energy is from the elements' crystals and molecules, with no correction. The electrons' responses are plain r²SCAN's. The spectrum is of independent electrons on a finer mesh, with the empty bands raised by HSE06's shift. Tauc's line is fitted where α is 100,000 to 400,000 per cm. The index is at 1550 nm, from that spectrum alone. The index leaves out the defects' absorption, below the Tauc gap or under 0.25 eV in r²SCAN. A nearly gapless cell's index can be a fifth from the others'.", "check_against_measurements": {"summary": "Against measurements on chalcogenide films and glasses, this method's mean error, and its root-mean-square error in a change, were: density 3% low and 4% (32 cases, and 1 with no value); Young's modulus 14% low and 20% (32 cases); index 7% high and 11% (18 cases); dielectric constant κ 4% high and 24% (8 cases, and 2 with no value); Tauc gap 22% low and 29% (27 cases). Over amorphous materials of all sorts, they were 1% high and 2% for 50 bond lengths, and 1% high and 13% for 53 coordination numbers. Between like materials the Tauc gap did no better than predicting no change. There were too few cases to judge dielectric constant κ. No formation energy or thermal conductivity was compared.", "properties": {"density": {"bar": "met", "least_change_taken_as_resolved": "10%"}, "Young's modulus": {"bar": "missed, with an error in a change of 20%, against a bar of 13% and 44% for predicting no change", "least_change_taken_as_resolved": "22%"}, "refractive index": {"bar": "missed, with an error in a change of 11%, against a bar of 3.5% and 22% for predicting no change", "least_change_taken_as_resolved": "13%"}, "mean bond length": {"bar": "missed, with an error in a change of 2.7% among films, against a bar of 2% and 22% for predicting no change", "least_change_taken_as_resolved": "4%"}, "mean coordination number": {"bar": "missed, with an error in a change of 13% (15% among films), against a bar of 10% and 69% for predicting no change", "least_change_taken_as_resolved": "17%"}}, "failed": {"Tauc gap, between like materials": "an error in a change of 29%, against a bar of 9% and 24% for predicting no change"}}, "atoms_in_the_cell": {"In": 15, "Sb": 5, "Se": 80}, "density_g_per_cm3": 4.841, "mean_coordination": 2.74, "mean_bond_length_angstrom": 2.583, "formation_energy_ev_per_atom": -0.185, "failures": ["It gave no elastic constants. The learned potential, which proposes the ions' moves, kept sliding into other minima."], "structure_from_the_learned_potential": {"cubic_cell_side_angstrom": 14.269, "positions_angstrom": {"In": [[12.389, 0.028, 9.361], [13.683, 4.157, 8.286], [7.241, 11.684, 12.233], [11.382, 5.336, 0.033], [11.501, 9.18, 13.987], [5.24, 5.608, 9.805], [12.864, 0.877, 5.752], [5.325, 9.284, 10.191], [11.137, 13.352, 12.609], [5.398, 12.934, 9.503], [12.676, 11.756, 6.851], [12.595, 10.561, 10.523], [12.285, 6.56, 10.976], [3.435, 11.184, 12.941], [11.5, 2.749, 11.47]], "Sb": [[3.475, 7.343, 13.059], [9.971, 6.538, 3.794], [8.569, 0.675, 10.288], [7.378, 7.12, 7.45], [3.867, 6.44, 4.099]], "Se": [[10.646, 2.098, 9.06], [7.343, 11.091, 9.622], [8.348, 13.236, 1.55], [3.262, 0.836, 11.434], [2.517, 13.947, 2.804], [11.697, 13.645, 2.993], [6.035, 5.529, 13.598], [2.176, 13.838, 5.144], [13.398, 13.439, 1.328], [2.31, 10.376, 6.112], [1.859, 2.668, 10.977], [13.078, 7.162, 13.548], [3.594, 4.077, 2.724], [4.791, 12.67, 0.445], [7.722, 3.132, 1.726], [11.327, 3.433, 3.15], [0.62, 0.856, 2.088], [8.74, 10.35, 4.092], [10.964, 13.689, 6.669], [8.155, 4.782, 4.626], [9.409, 8.929, 12.43], [1.336, 7.001, 4.316], [1.76, 9.19, 13.335], [0.278, 9.582, 1.824], [2.555, 0.447, 13.624], [5.769, 11.038, 1.834], [5.465, 5.332, 7.239], [5.018, 2.781, 4.213], [9.516, 5.343, 8.063], [13.156, 0.721, 11.901], [7.2, 14.173, 7.604], [4.222, 2.078, 8.082], [12.838, 11.22, 13.081], [5.346, 9.275, 7.456], [10.996, 9.024, 2.259], [5.772, 9.587, 12.865], [14.091, 12.119, 8.981], [4.225, 7.694, 1.88], [10.557, 12.452, 10.214], [0.424, 7.261, 2.167], [7.282, 7.248, 10.084], [10.619, 8.627, 10.445], [0.054, 8.405, 10.298], [9.985, 0.572, 1.896], [6.365, 6.781, 1.324], [14.26, 7.708, 8.059], [12.535, 3.288, 1.13], [6.231, 14.07, 11.751], [7.867, 8.143, 4.115], [12.804, 10.144, 3.289], [8.078, 11.171, 6.122], [1.584, 5.116, 7.131], [1.268, 12.811, 13.334], [9.158, 11.807, 14.062], [9.592, 9.976, 7.608], [3.075, 3.735, 12.781], [6.975, 3.252, 13.831], [3.503, 14.164, 8.111], [3.456, 11.236, 10.269], [1.375, 3.524, 3.629], [2.161, 3.233, 5.837], [9.542, 1.225, 12.755], [1.763, 5.427, 13.638], [5.65, 3.347, 10.982], [12.175, 6.371, 7.931], [14.17, 1.562, 7.983], [3.24, 8.377, 6.977], [9.348, 6.281, 1.302], [13.735, 4.388, 10.886], [14.239, 12.999, 4.962], [6.459, 2.026, 7.158], [9.372, 3.764, 6.351], [3.319, 7.225, 10.424], [6.213, 1.542, 2.668], [10.23, 4.991, 11.989], [12.939, 3.301, 4.842], [11.46, 9.539, 6.297], [2.953, 10.338, 3.912], [7.747, 3.165, 9.983], [5.032, 11.583, 3.959]]}}, "structure_relaxed_by_dft": {"cubic_cell_side_angstrom": 14.368, "positions_angstrom": {"In": [[12.403, 0.015, 9.347], [13.711, 4.147, 8.355], [7.1, 11.677, 12.645], [11.329, 5.505, 0.145], [11.547, 9.356, 14.18], [5.108, 5.479, 9.827], [13.157, 1.027, 5.815], [5.392, 9.201, 10.254], [11.213, 13.39, 12.713], [5.532, 12.893, 9.694], [13.257, 11.946, 6.749], [12.346, 10.633, 10.369], [12.235, 6.819, 11.117], [3.511, 11.047, 12.95], [11.527, 2.614, 11.632]], "Sb": [[3.408, 7.217, 13.079], [10.026, 6.973, 3.889], [8.543, 0.654, 10.538], [7.49, 6.908, 7.563], [3.748, 6.454, 4.184]], "Se": [[10.699, 2.125, 9.188], [7.424, 11.046, 10.049], [8.43, 13.258, 1.717], [2.429, 0.778, 10.686], [2.404, 14.23, 2.223], [11.833, 13.832, 3.012], [5.744, 5.265, 14.142], [2.435, 0.087, 4.561], [13.328, 13.638, 1.182], [2.445, 10.605, 6.181], [1.709, 3.307, 10.829], [13.071, 7.262, 13.693], [3.418, 4.15, 2.637], [5.177, 12.553, 0.197], [7.746, 3.017, 1.951], [11.252, 3.602, 3.281], [0.471, 1.03, 1.54], [8.942, 10.661, 4.894], [11.332, 13.753, 6.656], [8.257, 5.16, 4.822], [9.346, 8.894, 12.839], [1.248, 7.157, 4.427], [1.767, 9.119, 13.386], [0.394, 9.621, 1.704], [2.928, 0.155, 12.813], [5.777, 10.873, 1.808], [5.56, 5.166, 7.279], [4.768, 2.683, 3.987], [9.516, 5.197, 8.331], [13.224, 0.655, 11.962], [7.439, 14.066, 7.769], [4.463, 1.935, 7.742], [12.889, 11.252, 12.986], [5.501, 9.23, 7.536], [11.121, 9.602, 2.37], [5.695, 9.327, 12.948], [14.172, 12.231, 9.14], [4.153, 7.76, 2.002], [10.478, 12.663, 10.263], [0.342, 7.33, 2.275], [7.221, 7.026, 10.215], [10.343, 8.724, 10.727], [14.208, 8.548, 10.372], [9.983, 0.578, 2.057], [6.289, 6.885, 1.511], [0.023, 7.551, 8.257], [12.383, 3.376, 1.21], [6.287, 14.213, 11.856], [7.962, 8.621, 4.197], [13.128, 10.586, 3.105], [8.953, 10.659, 7.18], [1.56, 5.094, 7.219], [1.437, 12.811, 13.275], [9.216, 11.896, 14.265], [11.051, 9.463, 7.753], [2.571, 3.518, 13.071], [7.483, 3.659, 14.126], [3.76, 14.149, 8.042], [3.518, 11.243, 10.281], [1.135, 3.693, 3.55], [1.92, 3.257, 5.734], [9.554, 1.209, 12.934], [1.498, 5.401, 13.814], [5.384, 3.16, 11.033], [12.19, 6.334, 8.205], [14.326, 1.6, 8.129], [3.349, 8.536, 6.921], [9.374, 6.627, 1.418], [13.899, 4.37, 11.056], [0.296, 13.443, 4.872], [6.862, 1.861, 7.415], [9.528, 3.909, 6.345], [3.212, 7.156, 10.438], [5.984, 1.487, 2.407], [10.448, 4.98, 12.058], [13.018, 3.46, 4.856], [12.358, 9.727, 5.787], [2.846, 10.726, 3.915], [7.545, 3.147, 10.201], [5.061, 11.724, 3.815]]}}, "run_times": ["melt and quench on a learned NEP in LAMMPS, and an anneal on PET-MAD-S 1.6, 6 runs (100 atoms): 869 to 1,574 s each on 4 vCPUs (AMD EPYC).", "r²SCAN+rVV10 relaxation in VASP, 6 runs (100 atoms): 414 to 1,755 s each on 16 vCPUs (AMD EPYC, Intel Xeon).", "r²SCAN response to a field in VASP, 4 runs (100 atoms): 1,682 to 6,172 s each on 16 vCPUs (AMD EPYC, Intel Xeon).", "r²SCAN+rVV10 force constants in VASP, 4 runs (100 atoms): 431 to 690 s each on 16 vCPUs (AMD EPYC, Intel Xeon).", "r²SCAN+rVV10 elastic constants in VASP, 5 runs (100 atoms): 680 to 1,177 s each on 16 vCPUs (AMD EPYC, Intel Xeon).", "HSE06 levels in VASP, 4 runs (100 atoms): 168 to 275 s each on 16 vCPUs (AMD EPYC).", "r²SCAN optical spectrum in VASP, 4 runs (100 atoms): 365 to 653 s each on 16 vCPUs (AMD EPYC, Intel Xeon).", "r²SCAN+rVV10 elastic constants in VASP, with no result: 262 s on 16 vCPUs (AMD EPYC)."]}